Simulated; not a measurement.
{"formula": "GdSbBr6", "space_group": "C2", "property": "refractive index and optical absorption", "method": {"name": "r²SCAN+rVV10 by independent particles, moved to HSE06's gap, without excitons, local fields, phonons or spin–orbit coupling", "program": "dft", "known_error": "We have no test on magnets, and in our tests on 54 other crystals with direct gaps over 1.2 eV, it missed the refractive index measured below the gap by 3% on average."}, "notes": ["In a magnet one shift for all transitions is crude, and those within an ion's own shell, which colour many such crystals, are missing. Local fields would lower the index and the absorption most for light polarised perpendicular to its layers. In our tests on four layered semiconductors, that index less the one within the layers was 0.2 to 0.6 too high, so a large birefringence may be half the real one, and a small one many times too small or of the wrong sign. If p, d or f levels of Sb form a band edge, spin–orbit coupling mixes them, which can brighten a weak or forbidden transition, though not one that parity forbids. r²SCAN+rVV10 misplaces the f levels of Gd, so the transitions from or to them are unreliable.", "Spin–orbit coupling, which is left out, narrows the band gap by an estimated 0.21 eV, and may move the onsets by as much.", "The onsets share the error of HSE06's gap. In our tests on 31 oxides and halides of Zn, Cd, Ga, In, Ge, Sn or Sb, HSE06's gap was nearly always narrower than the measured one, by 0.55 eV on average.", "Coordinates of k are in the reciprocal axes of the conventional cell.", "The remaining notes are on the crystal's structure and ground state.", "The gap of a halide in r²SCAN+rVV10 is typically 25 to 35% too narrow, by our tests.", "With spin–orbit coupling a gap in r²SCAN+rVV10 is usually too narrow, so it needn't be nearer the real one than the gap without.", "r²SCAN+rVV10 can choose the wrong magnetic order, or give one to a crystal that really has none."], "caution": "The crystal's structure or ground state is in some doubt; see the notes after the results.", "values": {"refractive_index_at_long_wavelengths": 2.07, "electronic_permittivity": 4.28, "refractive_index_at_589_nm": 2.15, "refractive_index_at_589_nm_by_polarisation": {"perpendicular to the ab plane": 2.11, "along a": 2.17, "along b": 2.18}, "birefringence_at_long_wavelengths": 0.056, "birefringence_at_589_nm": 0.066, "abbe_number": 17, "onset_of_direct_absorption_at_1_per_μm_eV": 3.94, "onset_above_band_gap_eV": 0.2, "onset_of_direct_absorption_at_10_per_μm_eV": 4.53, "direct_absorption_at_589_nm_per_μm": 0, "efficiency_of_an_ideal_solar_cell_0.5_μm_thick_by_direct_absorption_percent": 0.1}, "structure": {"cell": {"a": 7.097, "b": 12.269, "c": 6.752, "beta": 110.35}, "sites": [["Gd", "2a", 0, 0, 0], ["Sb", "2a", 0, 0.3328, 0], ["Br", "4c", 0.2366, 0.1672, 0.2562], ["Br", "4c", 0.2444, 0.3376, 0.7501], ["Br", "4c", 0.2471, 0.9944, 0.7495]], "relaxed_in": "r²SCAN+rVV10", "starting_structure": "a calculated one from the Open Quantum Materials Database"}, "ground_state": {"method": "r²SCAN+rVV10", "program": "dft", "energy_above_hull_meV_per_atom": 23, "magnetic_order": "ferromagnetic", "kind_of_order_is_decided_in_this_method": false}, "notes_on_the_results": {"notes": ["Every transition is moved up by 1.09 eV, which makes the least direct gap 3.83 eV, as in HSE06. The band gap in HSE06 is 3.74 eV, and without phonons nothing is absorbed between the two.", "The transition across r²SCAN+rVV10's least direct gap, at a point near k = (0.22, 0, 0.28), is forbidden or nearly so: its Kane energy 2|p|²/m is under 0.01 eV. The first transition at that point whose mean Kane energy is 1 eV or more lies 0.60 eV higher.", "The polarisations' onsets lie close together: their spread, from where one reaches 1 per μm to where all do, is 0.06 eV.", "Up to 11 eV, the mean ε₂, smoothed by 0.1 eV, has peaks of 0.30 at 4.1 eV, 11 at 4.8 eV and 7.8 at 6.5 eV.", "The remaining notes are on the crystal's structure and ground state.", "The magnetic order is undecided, since the lowest states are too close to rank with confidence."]}, "run_times": {"this_property": ["HSE06 single point with band energies (8 atoms, 3×3×3 k-mesh, bands at 8 k-points, spin-polarised): 21 s on 16 vCPUs (AMD EPYC).", "r²SCAN+rVV10 single point with independent-particle optics (8 atoms, 160 k-points, 40-point k-mesh for the optics, 101 bands, k·p interpolation between the k-points, spin-polarised): 29 s on 16 vCPUs (AMD EPYC).", "r²SCAN+rVV10 single point with independent-particle optics (8 atoms, 160 k-points, 1 k-point for the optics, 32 empty bands, spin-polarised): 49 s on 16 vCPUs (AMD EPYC).", "Together these used 26 vCPU-minutes."]}}